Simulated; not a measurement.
{"formula": "PdAu8In2", "space_group": "C2/m", "property": "orbital make-up of the electronic states", "method": {"name": "r²SCAN, with Löwdin's projections of the states", "program": "our DFT code", "known_error": "In our tests on 61 crystals, our DFT code and VASP agreed within 0.05 eV on a centre and 1 point on a share nine times in ten, but another choice of orbitals often changes a share by 10 to 60% of itself, and typically moves a centre by 0.1 eV, or by 0.3 for an early metal's d and 0.7 for a metal's p."}, "notes": ["Our DFT code projects the states on free atoms' orbitals, made orthogonal by Löwdin's method, and our own script averages over energy, so counts and shares are approximate.", "A shell's centre is the mean energy of the middle 80% of its filled states, over all its element's atoms, and its marks are the means around their 10% and 90% points. Its count includes its share of the bonds, so a formally empty shell has one too.", "Energies are from the Fermi level, and states are counted down to −12 eV, or −17 for In 5s and In 5p. A shell may have gaps between its marks, so its centre is a mean and needn't be a level. Weight in a distant band can pull a mark far out, and the centre too.", "Densities of states are of both spins, and are converged to about 5%, except beside narrow peaks and in dips. Those at the Fermi level are averaged over about 0.1 eV, so beside a steep edge they take in its tail.", "The rest of the states lies in shells that aren't named, such as most elements' outer s, or in no orbital, as between the atoms. Most metals' empty p shells aren't projected on, so their neighbours' counts and shares take in part of that weight.", "These states are calculated without spin–orbit coupling, which would split Au 5d and In 5p."], "values": {"filled_shells": {"Pd 4d": {"electrons_per_atom": 9.5, "centre_eV": -2.17, "lower_mark_eV": -4.9, "upper_mark_eV": -1.0}, "Au 5d": {"electrons_per_atom": 9.7, "centre_eV": -4.57, "lower_mark_eV": -6.3, "upper_mark_eV": -2.6}, "In 5s": {"electrons_per_atom": 1.3, "centre_eV": -6.2, "lower_mark_eV": -9.5, "upper_mark_eV": -0.9}, "In 5p": {"electrons_per_atom": 2.3, "centre_eV": -4.4, "lower_mark_eV": -7.9, "upper_mark_eV": -0.7}}, "states_at_the_fermi_level_per_eV_per_atom": 0.31, "mean_states_per_eV_per_atom_in_ranges_from_the_fermi_level": {"−1.5 to 0 eV": 0.45, "−0.3 to 0 eV": 0.3, "0 to 0.3 eV": 0.31, "0 to 1.5 eV": 0.29}, "shares_at_the_fermi_level_percent": {"In 5p": 22, "Au 5d": 22, "Pd 4d": 11, "In 5s": 9, "the rest": 36}, "states_at_the_fermi_level_per_eV_per_atom_of_its_element": {"Pd 4d": 0.36, "Au 5d": 0.092, "In 5s": 0.15, "In 5p": 0.37}}, "structure": {"cell": {"a": 15.021, "b": 4.171, "c": 6.64, "beta": 107.86}, "sites": [["Pd", "2a", 0, 0, 0], ["Au", "4i", 0.0911, 0, 0.4491], ["Au", "4i", 0.173, 0, 0.91], ["Au", "4i", 0.3601, 0, 0.8074], ["Au", "4i", 0.4603, 0, 0.2645], ["In", "4i", 0.2799, 0, 0.3426]], "relaxed_in": "r²SCAN", "starting_structure": "a calculated one from the Alexandria database"}, "ground_state": {"method": "r²SCAN", "program": "our DFT code", "energy_above_hull_meV_per_atom": 53, "magnetic_order": "none"}, "notes_on_the_results": {"notes": ["Within 1.5 eV of the Fermi level the density of states, per eV and atom and averaged over about 0.1 eV, is highest (0.74) at the lower end of that range. Within 1.5 eV of the Fermi level it is lowest (0.26) at +0.45 eV."]}, "run_times": {"this_property": ["Our DFT code, r²SCAN single point with density of states (11 atoms, 486 k-points, 2,816-point k-mesh for the density of states): 1.7 min on 16 vCPUs (AMD EPYC)."]}}